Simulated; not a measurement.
{"formula": "K3Ca2SbO6", "space_group": "C2/m", "property": "effective masses", "method": {"name": "r²SCAN without spin–orbit coupling or phonons, as the bare bands' conductivity masses, averaged over each edge's carriers at 300 K", "program": "The DFT code and BoltzTraP2 26.3.1", "known_error": "We have no test on bands as narrow as its holes', whose masses depend strongly on the functional, and whose real carriers often hop as small polarons, while in our tests the electrons' masses of 12 semiconductors were 8% off HSE06's."}, "notes": ["A carrier's mass is the harmonic mean over directions.", "The distance to the next band is the least at one k-point, among the states within 0.1 eV of the edge.", "Coordinates of k are in the reciprocal axes of the conventional cell.", "The remaining notes are on the crystal's structure and ground state.", "The gap in r²SCAN is typically 20 to 30% too narrow, by our tests."], "values": {"electron_mass_mₑ": 0.47, "electron_masses_by_direction_mₑ": {"along a": 0.44, "along b": 0.47, "normal to the ab plane": 0.49}, "electron_density_of_states_mass_mₑ": 0.46, "effective_density_of_conduction_states_at_300_K_per_cm3": 7.7e+18, "conduction_bottom_at": "Γ", "distance_to_the_next_conduction_band_eV": 2.81, "hole_mass_mₑ": 4.5, "hole_masses_by_direction_mₑ": {"at 4° from a": 3.1, "along b": 3.9, "at 4° from the normal to the ab plane": 11}, "hole_density_of_states_mass_mₑ": 10, "effective_density_of_valence_states_at_300_K_per_cm3": 8.3e+20, "valence_top_at": "near k = (0.1, 1, 0.34)", "distance_to_the_next_valence_band_eV": 0.04}, "structure": {"cell": {"a": 5.857, "b": 10.13, "c": 6.421, "beta": 107.82}, "sites": [["K", "2a", 0, 0, 0], ["K", "4g", 0, 0.3291, 0], ["Ca", "4h", 0, 0.1664, 0.5], ["Sb", "2d", 0, 0.5, 0.5], ["O", "4i", 0.2728, 0, 0.6854], ["O", "8j", 0.207, 0.3548, 0.6846]], "relaxed_in": "r²SCAN", "starting_structure": "a calculated one from the Alexandria database"}, "ground_state": {"method": "r²SCAN", "program": "dft", "energy_above_hull_meV_per_atom": 0, "magnetic_order": "none"}, "run_times": {"this_property": ["r²SCAN single point with band energies, 5 runs (12 atoms, 60 k-points): from 7 s (bands at 88 k-points) to 29 s (bands at 320 k-points) on 16 vCPUs, summing to 63 s.", "r²SCAN single point with band energies (12 atoms, 60 k-points, bands at 1 k-point): 11 s on 4 vCPUs (Intel Xeon).", "BoltzTraP2, band interpolation and Boltzmann transport (12 atoms, 7 bands, 536 irreducible k-points): 10 s on 4 vCPUs (AMD EPYC).", "Together these used 18 vCPU-minutes."]}}